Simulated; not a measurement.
{"material": "amorphous Mg₀.₈Ti₀.₂O₁.₀₃N₀.₁₁ on InP", "family": "amorphous insulators on silicon, germanium and other cubic channels", "design": {"channel": "InP", "host": "Mg", "guest": "Ti", "share": 0.2, "nitrogen": 0.1}, "what": "one cell of amorphous Mg₀.₈Ti₀.₂O₁.₀₃N₀.₁₁", "formula": "Mg44Ti11N6O57", "method": "Quenched from the melt with the learned potential PET-MAD, which also gave the vibrations, and relaxed with its cell in r²SCAN (our DFT code). The gap with vibrations is from one snapshot, so its difference from the gap at rest is noisy. A gap is at Γ. It passes over one filled level for every 20 anions, and up to as many empty ones that are spread over fewer than ten atoms. The optical permittivity is from r²SCAN in VASP.", "check_against_measurements": {"summary": "This method failed its check, against internal photoemission from one group on 12 channels and photoemission from seven groups on silicon. Between channels, a change in the insulator's conduction edge over the channel's valence edge was 0.68 eV off (root mean square), where 0.5 was allowed and predicting no change gives 0.70. A change of insulator was 0.69 eV off for electrons, against 0.64, and 0.87 for holes, against 0.92. Without silica, both were about twice as far off as predicting no change. Against internal photoemission, the conduction edges of insulators other than silica lay 0.5 eV too low on silicon, on average, and 0.5 eV too high on germanium. Barriers for holes were 0.7 eV too high on average, and Al₂O₃'s and HfO₂'s on silicon 0.9 to 2.3 eV too high. Nine of the alloy channels weren't compared, SiGe among them. The channel's gap, which the barrier for electrons subtracts, is unchecked, as are the density, the permittivity and the bonds.", "properties": {}}, "caveats": ["By our own rule, a cell is partly crystallised if its cations' strongest Bragg peak is over half a perfect crystal's. Glassy ones have 0.15 to 0.4 of it, and some lie between.", "The hybrid's gaps of these glasses can miss those of real films by about 2 eV either way. Silica's is 9.9 eV against a measured 8.9 (Afanas'ev and Stesmans, 2000)."], "quench_ps": 13.8, "partly_crystallised": false, "density_g_cm3": 3.042, "optical_permittivity_zz": 3.412, "gap_ev": {"r2scan": 3.359, "hse06": 4.239, "dielectric_dependent_pbe0": 5.331, "dielectric_dependent_pbe0_with_vibrations": 5.167}, "cations": {"Mg": {"anions_around": 4.477, "median_bond_angstrom": 2.019}, "Ti": {"anions_around": 4.727, "median_bond_angstrom": 1.892}}, "largest_force_left_ev_angstrom": 0.058, "structure_from_learned_potential": {"lattice_angstrom": [[11.251, 0.0, 0.0], [0.0, 11.251, 0.0], [0.0, 0.0, 11.251]], "sites_fractional": [["O", 0.5368, 0.089, 0.4057], ["Mg", 0.4372, 0.6407, 0.0957], ["O", 0.3094, 0.0419, 0.9146], ["O", 0.0479, 0.2319, 0.3433], ["Mg", 0.9241, 0.1736, 0.8861], ["O", 0.7088, 0.7193, 0.8264], ["Mg", 0.2536, 0.4827, 0.6035], ["Ti", 0.3227, 0.954, 0.7733], ["O", 0.408, 0.492, 0.5194], ["Mg", 0.9104, 0.796, 0.4715], ["Ti", 0.7215, 0.7886, 0.9785], ["O", 0.01, 0.0218, 0.8534], ["N", 0.3749, 0.053, 0.6586], ["Ti", 0.8587, 0.7219, 0.7232], ["O", 0.9279, 0.5589, 0.3978], ["O", 0.6289, 0.9185, 0.9519], ["O", 0.6824, 0.9107, 0.2298], ["O", 0.8581, 0.8507, 0.0398], ["Mg", 0.9936, 0.8573, 0.9292], ["Mg", 0.116, 0.6736, 0.7456], ["O", 0.5589, 0.1883, 0.8889], ["O", 0.1462, 0.8669, 0.0205], ["O", 0.0871, 0.5008, 0.7004], ["O", 0.2091, 0.8929, 0.2577], ["O", 0.6303, 0.9565, 0.6413], ["Mg", 0.4234, 0.1583, 0.992], ["Mg", 0.1435, 0.0367, 0.9562], ["Ti", 0.121, 0.3872, 0.8149], ["Mg", 0.5422, 0.0971, 0.5818], ["Mg", 0.2064, 0.3034, 0.0815], ["Ti", 0.2586, 0.5403, 0.3122], ["Mg", 0.6514, 0.7564, 0.3034], ["O", 0.3962, 0.8137, 0.1167], ["Mg", 0.5792, 0.8447, 0.7638], ["Mg", 0.4119, 0.6668, 0.7571], ["Ti", 0.677, 0.5292, 0.1169], ["O", 0.6485, 0.4447, 0.4874], ["Mg", 0.2987, 0.7891, 0.9718], ["O", 0.5303, 0.5049, 0.0311], ["Mg", 0.984, 0.3922, 0.3634], ["O", 0.7425, 0.7538, 0.4567], ["O", 0.6205, 0.7095, 0.076], ["O", 0.1624, 0.1324, 0.0986], ["Mg", 0.4631, 0.3816, 0.1517], ["O", 0.1595, 0.4628, 0.4443], ["Mg", 0.6505, 0.5272, 0.8664], ["O", 0.9145, 0.355, 0.5317], ["Mg", 0.2522, 0.0717, 0.5344], ["N", 0.105, 0.4124, 0.9716], ["Mg", 0.8552, 0.9056, 0.2054], ["Mg", 0.872, 0.4149, 0.6973], ["Ti", 0.1881, 0.7808, 0.5492], ["O", 0.3665, 0.3182, 0.0242], ["O", 0.9591, 0.0252, 0.2738], ["N", 0.0458, 0.7218, 0.5713], ["Mg", 0.54, 0.9108, 0.1163], ["Mg", 0.5063, 0.4372, 0.3865], ["O", 0.8734, 0.8725, 0.6489], ["O", 0.2229, 0.6525, 0.2016], ["O", 0.509, 0.2718, 0.6642], ["O", 0.906, 0.244, 0.0572], ["O", 0.8455, 0.5773, 0.6363], ["Mg", 0.422, 0.6679, 0.5069], ["Mg", 0.0287, 0.2384, 0.6021], ["O", 0.7747, 0.207, 0.338], ["N", 0.7365, 0.6072, 0.2506], ["O", 0.2704, 0.6589, 0.6575], ["Mg", 0.9407, 0.4392, 0.049], ["Ti", 0.6484, 0.2398, 0.7587], ["O", 0.4972, 0.7769, 0.3838], ["Mg", 0.0299, 0.9582, 0.67], ["Mg", 0.1002, 0.7807, 0.1812], ["Mg", 0.1227, 0.0045, 0.3437], ["O", 0.9476, 0.7771, 0.2867], ["O", 0.5203, 0.73, 0.636], ["O", 0.3082, 0.6135, 0.9622], ["Ti", 0.4189, 0.1393, 0.3063], ["O", 0.2042, 0.4157, 0.2206], ["O", 0.772, 0.1278, 0.8195], ["Mg", 0.7895, 0.0354, 0.659], ["Mg", 0.2084, 0.2878, 0.3942], ["O", 0.2665, 0.6941, 0.4231], ["Mg", 0.7602, 0.5785, 0.4719], ["Mg", 0.6566, 0.0736, 0.2777], ["O", 0.7128, 0.3886, 0.7686], ["O", 0.4219, 0.5368, 0.2582], ["O", 0.9469, 0.0889, 0.5737], ["Mg", 0.2828, 0.9852, 0.1342], ["O", 0.6426, 0.3735, 0.185], ["N", 0.4487, 0.0714, 0.1583], ["O", 0.2032, 0.2386, 0.5727], ["O", 0.4975, 0.5204, 0.7858], ["O", 0.2814, 0.3749, 0.7742], ["O", 0.2671, 0.1142, 0.3657], ["O", 0.1406, 0.9421, 0.5072], ["Mg", 0.7459, 0.3022, 0.4885], ["Mg", 0.1665, 0.5563, 0.063], ["Mg", 0.3431, 0.7889, 0.2907], ["Mg", 0.6022, 0.8316, 0.5233], ["O", 0.7039, 0.1831, 0.6052], ["O", 0.0031, 0.6055, 0.1197], ["O", 0.8856, 0.4076, 0.2159], ["O", 0.4126, 0.8265, 0.8344], ["N", 0.9684, 0.7126, 0.8334], ["O", 0.7794, 0.5095, 0.9962], ["O", 0.9911, 0.2894, 0.7698], ["Mg", 0.6805, 0.0868, 0.9607], ["Mg", 0.9181, 0.1304, 0.4073], ["O", 0.4224, 0.3021, 0.3094], ["Ti", 0.7767, 0.2761, 0.1821], ["Mg", 0.0135, 0.1644, 0.179], ["Mg", 0.3423, 0.2348, 0.6897], ["Mg", 0.0138, 0.5457, 0.5448], ["Mg", 0.39, 0.4514, 0.9068], ["Ti", 0.9008, 0.6176, 0.2492], ["Mg", 0.5379, 0.445, 0.6329], ["O", 0.7082, 0.1395, 0.1224], ["O", 0.1845, 0.8733, 0.7268]]}, "structure_after_r2scan": {"lattice_angstrom": [[11.233, -0.051, -0.119], [-0.051, 11.408, -0.129], [-0.119, -0.129, 11.042]], "sites_fractional": [["O", 0.542, 0.0663, 0.3867], ["Mg", 0.384, 0.6188, 0.1043], ["O", 0.3028, 0.1066, 0.8438], ["O", 0.036, 0.2378, 0.3437], ["Mg", 0.9241, 0.1752, 0.889], ["O", 0.7384, 0.7409, 0.8142], ["Mg", 0.2513, 0.4804, 0.6099], ["Ti", 0.3261, 0.9603, 0.7559], ["O", 0.3951, 0.4878, 0.5095], ["Mg", 0.8986, 0.7878, 0.4902], ["Ti", 0.7424, 0.8066, 0.9679], ["O", 0.0173, 0.0354, 0.846], ["N", 0.3789, 0.0235, 0.6224], ["Ti", 0.9028, 0.7247, 0.7376], ["O", 0.9062, 0.5604, 0.4208], ["O", 0.6363, 0.9262, 0.9468], ["O", 0.6819, 0.8976, 0.2281], ["O", 0.8768, 0.8729, 0.0382], ["Mg", 0.0223, 0.8829, 0.9411], ["Mg", 0.1563, 0.678, 0.7794], ["O", 0.558, 0.1969, 0.8889], ["O", 0.1872, 0.9222, 0.0001], ["O", 0.0949, 0.5054, 0.7177], ["O", 0.1942, 0.8758, 0.2515], ["O", 0.6356, 0.9555, 0.6403], ["Mg", 0.4166, 0.1603, 0.9813], ["Mg", 0.1615, 0.075, 0.933], ["Ti", 0.131, 0.3917, 0.8255], ["Mg", 0.5437, 0.0848, 0.5657], ["Mg", 0.2082, 0.3214, 0.0884], ["Ti", 0.264, 0.5207, 0.3212], ["Mg", 0.6379, 0.7488, 0.3077], ["O", 0.4128, 0.7865, 0.1289], ["Mg", 0.5862, 0.854, 0.7698], ["Mg", 0.4161, 0.6709, 0.7772], ["Ti", 0.6643, 0.5474, 0.0808], ["O", 0.6436, 0.4443, 0.4991], ["Mg", 0.3165, 0.8162, 0.9818], ["O", 0.5026, 0.516, 0.0355], ["Mg", 0.9803, 0.3936, 0.3779], ["O", 0.733, 0.7434, 0.4654], ["O", 0.6419, 0.7101, 0.0385], ["O", 0.1516, 0.1554, 0.0886], ["Mg", 0.4734, 0.3804, 0.1474], ["O", 0.1451, 0.4628, 0.4554], ["Mg", 0.6924, 0.5556, 0.8082], ["O", 0.9163, 0.3565, 0.5464], ["Mg", 0.2484, 0.0562, 0.503], ["N", 0.1027, 0.4308, 0.9809], ["Mg", 0.8554, 0.886, 0.2103], ["Mg", 0.8792, 0.4067, 0.7144], ["Ti", 0.1751, 0.7736, 0.5582], ["O", 0.3658, 0.3183, 0.0214], ["O", 0.9374, 0.0294, 0.2697], ["N", 0.0362, 0.7124, 0.5965], ["Mg", 0.5391, 0.9053, 0.1087], ["Mg", 0.509, 0.4331, 0.3863], ["O", 0.8849, 0.8736, 0.6635], ["O", 0.2225, 0.6111, 0.1856], ["O", 0.499, 0.2617, 0.6604], ["O", 0.8965, 0.2525, 0.06], ["O", 0.838, 0.5721, 0.6765], ["Mg", 0.4112, 0.6668, 0.52], ["Mg", 0.0311, 0.234, 0.6084], ["O", 0.7733, 0.2195, 0.3405], ["N", 0.7195, 0.6062, 0.2335], ["O", 0.2796, 0.6597, 0.6519], ["Mg", 0.9312, 0.4372, 0.0477], ["Ti", 0.6462, 0.2356, 0.7523], ["O", 0.4876, 0.7699, 0.3976], ["Mg", 0.0346, 0.9676, 0.6708], ["Mg", 0.1055, 0.723, 0.2535], ["Mg", 0.0638, 0.9352, 0.3417], ["O", 0.9569, 0.7913, 0.3228], ["O", 0.5229, 0.7271, 0.6508], ["O", 0.2747, 0.6536, 0.9261], ["Ti", 0.4314, 0.1326, 0.2859], ["O", 0.23, 0.3788, 0.2555], ["O", 0.7711, 0.1311, 0.8201], ["Mg", 0.7924, 0.0343, 0.6616], ["Mg", 0.1994, 0.2719, 0.3931], ["O", 0.2422, 0.6952, 0.4126], ["Mg", 0.7511, 0.5792, 0.509], ["Mg", 0.6798, 0.0638, 0.2825], ["O", 0.7133, 0.3796, 0.7555], ["O", 0.4207, 0.5253, 0.2664], ["O", 0.9434, 0.0893, 0.5738], ["Mg", 0.2442, 0.0104, 0.1557], ["O", 0.6534, 0.3809, 0.1468], ["N", 0.4295, 0.0568, 0.1344], ["O", 0.2008, 0.2158, 0.5686], ["O", 0.5136, 0.5239, 0.7836], ["O", 0.2888, 0.3746, 0.7696], ["O", 0.2754, 0.1139, 0.3395], ["O", 0.1277, 0.9288, 0.5045], ["Mg", 0.7441, 0.3053, 0.4974], ["Mg", 0.121, 0.607, 0.0201], ["Mg", 0.3466, 0.7972, 0.2949], ["Mg", 0.5971, 0.8241, 0.5328], ["O", 0.6996, 0.1765, 0.5985], ["O", 0.9899, 0.6236, 0.1418], ["O", 0.8882, 0.4226, 0.223], ["O", 0.4199, 0.8502, 0.84], ["N", 0.0035, 0.7189, 0.8645], ["O", 0.7795, 0.5126, 0.9717], ["O", 0.0019, 0.2902, 0.7805], ["Mg", 0.676, 0.0928, 0.96], ["Mg", 0.9151, 0.1367, 0.4079], ["O", 0.4723, 0.2879, 0.295], ["Ti", 0.768, 0.2775, 0.1769], ["Mg", 0.0079, 0.1657, 0.1804], ["Mg", 0.3348, 0.2116, 0.697], ["Mg", 0.0126, 0.5394, 0.5603], ["Mg", 0.4234, 0.4242, 0.8938], ["Ti", 0.8779, 0.5883, 0.2586], ["Mg", 0.5231, 0.4321, 0.6323], ["O", 0.6988, 0.1396, 0.1274], ["O", 0.1889, 0.8699, 0.7195]]}, "run_times": ["r²SCAN and HSE06 on the channel's crystal in our DFT code (8 atoms): 28 s on 16 vCPUs (AMD EPYC).", "melt, quench and vibrations of the glass with PET-MAD, 6 runs (118 atoms): 1,181 to 2,520 s each on 4 vCPUs (AMD EPYC, Intel Xeon).", "r²SCAN relaxation of the glass in our DFT code, 6 runs (118 atoms): 210 to 645 s each on 16 vCPUs (AMD EPYC, Intel Xeon).", "levels of the glass in our DFT code, once with HSE06 and twice with dielectric-dependent PBE0, 6 runs (118 atoms): 359 to 879 s each on 16 vCPUs (AMD EPYC, Intel Xeon).", "melt and quench of the insulator on the channel with PET-MAD, 10 runs (271 atoms): 895 to 1,420 s each on 16 vCPUs (AMD EPYC, Intel Xeon).", "r²SCAN relaxation of the stack in our DFT code, 10 runs (271 atoms): 214 to 830 s each on 16 vCPUs (AMD EPYC, Intel Xeon)."]}